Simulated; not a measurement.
{"formula": "BaPdO3", "space_group": "C2/m", "property": "refractive index and optical absorption", "method": {"name": "r²SCAN by independent particles, moved to HSE06's gap, without excitons, local fields, phonons or spin–orbit coupling", "program": "dft", "known_error": "In our tests on 54 crystals with direct gaps over 1.2 eV, it missed the refractive index measured below the gap by 3% on average, while Abbe numbers were about a quarter too high, and absorption near the edge was often only half the measured."}, "notes": ["The onsets share the error of HSE06's gap. We have no test on such crystals, and in our tests on nine compounds of Pd, Pt or Ir without moments, none an oxide, fluoride or chloride, HSE06 missed the measured gap by 0.3 eV on average, either way.", "Coordinates of k are in the reciprocal axes of the conventional cell."], "caution": "Some of these results are doubtful; see the notes after them.", "values": {"refractive_index_at_long_wavelengths": 2.55, "electronic_permittivity": 6.5, "refractive_index_at_589_nm": 2.81, "refractive_index_at_589_nm_by_polarisation": {"at 4° from a": 2.7, "along b": 2.72, "nearly perpendicular to the ab plane": 2.99}, "birefringence_at_long_wavelengths": 0.237, "birefringence_at_589_nm": 0.294, "abbe_number": null, "onset_of_direct_absorption_at_1_per_μm_eV": 2.53, "onset_above_band_gap_eV": 0.17, "onset_of_direct_absorption_at_10_per_μm_eV": 2.78, "direct_absorption_at_589_nm_per_μm": 0, "efficiency_of_an_ideal_solar_cell_0.5_μm_thick_by_direct_absorption_percent": 11.2}, "structure": {"cell": {"a": 10.007, "b": 5.732, "c": 15.333, "beta": 103.25}, "sites": [["Ba", "4i", 0.128, 0, 0.4272], ["Ba", "4i", 0.2857, 0, 0.7505], ["Ba", "4i", 0.3472, 0, 0.0785], ["Pd", "2a", 0, 0, 0], ["Pd", "2d", 0, 0.5, 0.5], ["Pd", "4i", 0.0286, 0, 0.1786], ["Pd", "4i", 0.4084, 0, 0.3215], ["O", "4i", 0.1397, 0, 0.9253], ["O", "4i", 0.198, 0, 0.2779], ["O", "4i", 0.4008, 0, 0.601], ["O", "8j", 0.0717, 0.2567, 0.7691], ["O", "8j", 0.0922, 0.2254, 0.0967], ["O", "8j", 0.1174, 0.2699, 0.5826]], "relaxed_in": "r²SCAN", "starting_structure": "a calculated one from the Alexandria database"}, "ground_state": {"method": "r²SCAN", "program": "dft", "energy_above_hull_meV_per_atom": 26, "magnetic_order": "none"}, "notes_on_the_results": {"notes": ["Every transition is moved up by 1.27 eV, which makes the least direct gap 2.47 eV, as in HSE06. The band gap in HSE06 is 2.36 eV, and without phonons nothing is absorbed between the two.", "The transition across r²SCAN's least direct gap, at a point near k = (0, 0.07, 0), is forbidden or nearly so: its Kane energy 2|p|²/m is under 0.01 eV. The first transition at that point whose mean Kane energy is 1 eV or more lies 1.79 eV higher.", "The polarisations' onsets lie close together: their spread, from where one reaches 1 per μm to where all do, is 0.03 eV.", "Up to 9 eV, the mean ε₂, smoothed by 0.1 eV, has peaks of 7.3 at 3.8 eV and 11 at 5.0 eV.", "The mean index rises by 0.4216 from 656 to 486 nm, for an Abbe number of 4.3, which doesn't count, since the crystal absorbs at or near those wavelengths.", "Sunlight (AM1.5G) offers 8.1 mA/cm² above the band gap of 2.36 eV, of which a film 500 nm thick on a mirror, with no reflection at its front, absorbs 6.0 by direct transitions. With only the radiative loss of a perfect absorber with that gap, a film's efficiency would be 11.2%. That is as uncertain as the absorption near the edge.", "The shift exceeds the gap that it corrects, so the strength of the absorption near the edge is uncertain.", "The remaining notes are on the crystal's structure and ground state.", "The crystal lies 26 meV per atom above another structure of this formula, one built by analogy with a form of BaMnO₃, in space group P6_3cm.", "In our tests on compounds of Rh, Ir, Pd, Pt or Au with oxygen or a halogen, so narrow a gap in r²SCAN was typically 45 to 65% narrower than HSE06's, which may itself be too wide."]}, "run_times": {"this_property": ["HSE06 single point with band energies (30 atoms, 50 k-points, bands at 8 k-points): 80 s on 32 vCPUs (Intel Xeon).", "r²SCAN single point with independent-particle optics (30 atoms, 50 k-points, 289 bands, k·p interpolation between the k-points): 2.1 min on 16 vCPUs (Intel Xeon).", "r²SCAN single point with independent-particle optics (30 atoms, 50 k-points, 1 k-point for the optics, 99 empty bands): 46 s on 16 vCPUs (Intel Xeon).", "Together these used 89 vCPU-minutes."]}}